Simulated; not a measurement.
{"formula": "CdZn3Se4", "space_group": "P-43m", "property": "point defect", "of": {"defect": "Al on Zn's site"}, "method": {"name": "HSE06 supercell at one k-point, with the atoms held where r²SCAN left them after a search in PBEsol, and corrected for its size", "program": "VASP 6.6.1, with our DFT code for the band gap and the permittivities, and pydefect 0.10.1 for the correction", "known_error": "Twenty donors' levels were 0.13 eV from measured ones on average, but the eight deeper than 0.1 eV were 0.3 off and the worst 1.2."}, "notes": ["Charges from +1 to −1 were calculated, in a supercell of 48 atoms whose images lie 10.0 Å apart. There, at one mean-value k-point, away from Γ, VASP relaxed eleven defect structures with PBEsol, and then, with r²SCAN, the best at each charge that the defect held. A relaxation stops, often at its first step in the second functional, once it is predicted to gain under 4 meV more in the first or 8 meV in the second, and that gain is counted. One that runs out of steps may have up to 50 meV left. The size correction (after Kumagai and Oba) uses a static permittivity of 9.7.", "Only the nearest neighbours are listed, so longer bonds may be left out.", "A shallow level's depth isn't the hybrid's own, since the model takes its mass and permittivity from the study in r²SCAN.", "The remaining notes are on the crystal's structure and ground state.", "The gap in r²SCAN is typically 20 to 30% too narrow, by our tests."], "caution": "The crystal's structure or ground state is in some doubt; see the notes after the results.", "values": {"host_band_gap_eV": 2.1, "stable_charges": [1, 0], "transition_levels": [{"charges": "+1/0", "above_valence_band_eV": 2.08, "below_conduction_band_eV": 0.02, "kind": "shallow donor"}]}, "structure": {"cell": {"a": 5.783}, "sites": [["Cd", "1a", 0, 0, 0], ["Zn", "3c", 0, 0.5, 0.5], ["Se", "4e", 0.2615, 0.2615, 0.2615]], "relaxed_in": "r²SCAN", "starting_structure": "a calculated one from the Materials Project"}, "ground_state": {"method": "r²SCAN", "program": "our DFT code", "energy_above_hull_meV_per_atom": 14, "magnetic_order": "none"}, "notes_on_the_results": {"notes": ["VASP then ran HSE06 on two of the defect's structures and on the perfect cell, with the atoms held. Those are the states that were stable in r²SCAN or might become so, and the hybrid hasn't tested any other charge. The valence-band top is the perfect cell's highest level, moved by r²SCAN's step from its k-point to the true top, and the gap of 2.1 eV is HSE06's by our DFT code.", "As the Fermi level rises through the gap, the defect's charge goes from +1 to 0. (+1/0) is shallow: no deeper state of its electron was found, and a hydrogen-like model with a calculated band mass of 0.13 free-electron masses binds it by roughly 0.019 eV. No negative state was found to be stable in the gap.", "Counting from the valence-band top, the study from r²SCAN's energies, in the same gap, has (+1/0) shallow, about 0.019 eV from the conduction-band bottom by a hydrogen-like model.", "At a charge of +1, it has 4 Se at 2.41 Å, where Zn had 4 Se at 2.47 Å.", "The remaining notes are on the crystal's structure and ground state.", "Learned potentials relaxed some other structures of this formula and put them higher, and DFT didn't calculate them, so one may still be lower."]}, "run_times": {"this_property": ["Our DFT code, r²SCAN single point (8 atoms, 54 k-points): 6 s on 4 vCPUs (Intel Xeon).", "Our DFT code, HSE06 single point (8 atoms, 54 k-points): 16 s on 16 vCPUs (Intel Xeon).", "Our DFT code, r²SCAN single point with band energies (8 atoms, 5×5×5 k-mesh, bands at 4 k-points): 6 s on 4 vCPUs (Intel Xeon).", "Our DFT code, r²SCAN DFPT Γ-point phonons, permittivity and Born charges with their ground state (8 atoms, 5×5×5 k-mesh, 7×7×7 k-mesh for the density and further k-points of its own for the field's response): 54 s on 16 vCPUs (Intel Xeon).", "pydefect, finite-size charge corrections, 13 runs: 2 to 5 s each on 4 vCPUs, summing to 40 s.", "Its runs, timed or not, include those on the perfect crystal, and the semilocal search for the defect's structures."]}}